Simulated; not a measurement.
{"formula": "K2NaFeF6", "space_group": "Fm-3m", "property": "band gap and magnetic moments under pressure", "method": {"name": "r²SCAN+U (U = 2.5 eV on Fe), from cells of slightly less and more volume with the shape and atoms relaxed, at 0 K", "program": "dft", "known_error": "In our tests of r²SCAN on nine mostly stiff crystals without moments, the gap's dE/d ln V was on average 1.0 eV from the measured one and its dE/dP 7 meV per GPa, though a soft crystal's error per GPa can be many times that, and those tests say nothing of a magnet's slopes."}, "notes": ["The remaining notes are on the crystal's structure and ground state.", "In our tests on five chlorides and bromides, the gap in r²SCAN with a U was up to 1.5 eV too narrow. We have tested no fluoride, whose gap may be several eV too narrow.", "r²SCAN+U can choose the wrong magnetic order, or give one to a crystal that really has none."], "caution": "Some of these results are doubtful; see the notes after them.", "structure": {"cell": {"a": 8.293}, "sites": [["K", "8c", 0.25, 0.25, 0.25], ["Na", "4a", 0, 0, 0], ["Fe", "4b", 0.5, 0.5, 0.5], ["F", "24e", 0.2666, 0, 0]], "relaxed_in": "r²SCAN+U (U = 2.5 eV on Fe)", "starting_structure": "a calculated one from the Materials Project"}, "values": {"gap_slope_with_pressure_meV_per_GPa": -5.4, "gap_slope_with_log_volume_eV": 0.28, "least_direct_gap_slope_with_log_volume_eV": 0.28, "log_moment_slope_with_log_volume": 0.0, "hydrostatic_bulk_modulus_GPa": 50.7}, "ground_state": {"method": "r²SCAN+U", "program": "dft", "energy_above_hull_meV_per_atom": 0, "band_gap_eV": 3.95, "magnetic_order": "antiferromagnetic"}, "notes_on_the_results": {"notes": ["With 2% less and more volume (steps of 0.02 in ln V), and the shape and atoms relaxed, in the same magnetic order, the pressure changes by +1.07 and −0.96 GPa, which is a bulk modulus of 50.7 GPa.", "The r²SCAN+U gap changes by −6 meV when squeezed and by +5 meV when stretched, so dE/d ln V is 0.28 eV and dE/dP is −5.4 meV per GPa.", "The gap stays direct, so the least direct gap has nearly the same slope.", "The integral of the spin density's size, which is 0.50 μB per atom, changes by −0.01% when squeezed and by +0.01% when stretched, so d ln m/d ln V is 0.00.", "Its elastic constants didn't settle whether the structure is mechanically stable, and these results are for it with its symmetry kept.", "A slope of under 1 eV in the volume is within the method's error, so even its sign is unsure."]}, "run_times": {"this_property": ["r²SCAN+U relaxation in a fixed cell, 5 runs (20 atoms, 150 k-points, spin-polarised): from 12 s (2 steps) to 20 s (3 steps) on 16 vCPUs (AMD EPYC), summing to 75 s.", "r²SCAN+U single point with band energies, 3 runs (20 atoms, 150 k-points, bands at 16 k-points, spin-polarised): 10 to 15 s each on 16 vCPUs (AMD EPYC), summing to 36 s.", "Together these used 30 vCPU-minutes."]}}